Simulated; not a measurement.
{"formula": "Sc3FeB7", "space_group": "Cmcm", "property": "electric field gradients and quadrupole couplings", "method": {"name": "r²SCAN", "program": "dft", "known_error": "In our tests on 74 crystals, none a known magnet or with a U, 83 quadrupole couplings lay typically 10% from the measured ones, but small ones can be far off, and in four salts with nearly degenerate d orbitals Fe's Mössbauer splittings were mostly 1.6 to 3 times too large."}, "notes": ["The gradients are for atoms at rest. Vzz is the tensor's principal value of largest size. A coupling is the size of eQVzz/h, for the isotope's tabulated quadrupole moment Q (Stone, IAEA, INDC(NDS)-0833, 2021). A site's number counts its element's sites in the structure's order.", "The gradients are those of the magnetic state, whose order, uneven filling of the orbitals or slight distortion can give a site a gradient or an asymmetry that the structure's symmetry forbids. Where it makes a site's atoms differ, the largest is given. An NQR line leaves out the hyperfine field of that order, which would split it.", "The remaining notes are on the crystal's structure and ground state.", "r²SCAN puts the magnetic metals Cr, Fe and Co too low in energy beside many of their compounds, so one that has been made can seem unstable, most of all where that element is among its competing phases."], "caution": "Some of these results are doubtful; see the notes after them.", "values": {"sites": {"Sc1": {"Vzz_1e21_V_per_m2": 2.07, "asymmetry": 0.16, "isotope": "45Sc", "quadrupole_coupling_size_MHz": 11.0, "highest_NQR_line_MHz": 2.36}, "Sc2": {"Vzz_1e21_V_per_m2": 1.1, "asymmetry": 0.33, "isotope": "45Sc", "quadrupole_coupling_size_MHz": 5.85, "highest_NQR_line_MHz": 1.24}, "Fe": {"Vzz_1e21_V_per_m2": 0.55, "asymmetry": 0.66}, "B1": {"Vzz_1e21_V_per_m2": 0.8, "asymmetry": 0.98, "isotope": "11B", "quadrupole_coupling_size_MHz": 0.79, "highest_NQR_line_MHz": 0.454}, "B2": {"Vzz_1e21_V_per_m2": -0.25, "asymmetry": 0.15, "Vzz_axis": "towards a neighbouring B", "isotope": "11B", "quadrupole_coupling_size_MHz": 0.243, "highest_NQR_line_MHz": 0.122}, "B3": {"Vzz_1e21_V_per_m2": 0.61, "asymmetry": 0.35, "Vzz_axis": "along a", "isotope": "11B", "quadrupole_coupling_size_MHz": 0.597, "highest_NQR_line_MHz": 0.305}, "B4": {"Vzz_1e21_V_per_m2": 0.53, "asymmetry": 0.5, "Vzz_axis": "along a", "isotope": "11B", "quadrupole_coupling_size_MHz": 0.522, "highest_NQR_line_MHz": 0.271}}}, "structure": {"cell": {"a": 3.237, "b": 14.8, "c": 8.909}, "sites": [["Sc", "4c", 0, 0.2451, 0.25], ["Sc", "8f", 0, 0.1059, 0.5573], ["Fe", "4c", 0, 0.0513, 0.25], ["B", "4c", 0, 0.4488, 0.25], ["B", "8f", 0, 0.2721, 0.5331], ["B", "8f", 0, 0.3689, 0.652], ["B", "8f", 0, 0.4821, 0.5962]], "relaxed_in": "r²SCAN", "starting_structure": "a calculated one from the Alexandria database"}, "ground_state": {"method": "r²SCAN", "program": "dft", "energy_above_hull_meV_per_atom": 15, "magnetic_order": "ferromagnetic"}, "notes_on_the_results": {"notes": ["By Löwdin's projections, B1's p orbital along the axis of Vzz holds 0.86 electrons, and the two across it 0.93 each on average; B3's p orbital along the axis of Vzz holds 0.89 electrons, and the two across it 0.88 each on average; B4's p orbital along the axis of Vzz holds 0.91 electrons, and the two across it 0.88 each on average. These counts move charge from anions to cations, so they compare only between sites with like neighbours, and to about 0.03 electron. In our tests an imbalance of under 0.2 electron followed the gradient poorly.", "At Sc1, Sc2 and Fe, a coarser mesh of k-points may change the gradient by up to a quarter, or by 0.04 × 10²¹ V/m² where it is small.", "Where the asymmetry is near 1, Vzz's sign and axis say little.", "The remaining notes are on the crystal's structure and ground state.", "DFT often gives a metal weak moments that the real one lacks, so this one's may not be real."]}, "run_times": {"this_property": ["r²SCAN single point with electric field gradients, 2 runs (22 atoms, spin-polarised): 52 s (450 k-points) and 95 s (900 k-points) on 16 vCPUs (AMD EPYC).", "r²SCAN single point (22 atoms, 450 k-points, spin-polarised): 61 s on 16 vCPUs (AMD EPYC).", "Together these used 55 vCPU-minutes."]}}